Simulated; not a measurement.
{"formula": "SrLaNi2Ge4", "space_group": "Amm2", "property": "relaxed structure and formation energy", "method": {"name": "r²SCAN", "program": "dft", "known_error": "On alloys and other crystals with few anions or none in our tests, it missed measured formation enthalpies by 0.05 eV per atom and volumes by 1.5% on average. Its competing phases and elements may have used any of our builds. Put on one zero, their energies agreed within 0.13 meV per atom in nine of ten, but about one magnetic run in fifty ended in another state."}, "notes": ["A learned potential took the relaxation's first steps, and DFT finished it. No distortion of lower symmetry was looked for, except any that an order of spins or orbitals brings, so the crystal may be unstable against one.", "The hull is built from a list of measured and predicted phases of these elements, in the same method. Most of those were relaxed by a learned potential and then loosely by DFT, which in a few left the potential's cell as it was.", "In our tests the cohesive energies of 22 transition metals missed by 0.4 eV per atom on average, and a compound carries its elements' errors in proportion.", "The states at the Fermi level are averaged over about 0.1 eV.", "A label such as Ni1 counts that element's sites, in the structure's order.", "Our list of phases has no other structure of this formula, so none was compared."], "values": {"formation_energy_eV_per_atom": -0.678, "energy_above_hull_meV_per_atom": 1, "cohesive_energy_eV_per_atom": 4.5, "band_gap_eV": 0.0, "states_at_fermi_level_per_eV_per_atom": 0.43, "unenhanced_sommerfeld_coefficient_mJ_per_K2_per_mol_of_atoms": 1.0, "density_g_per_cm3": 6.75, "volume_Å3_per_atom": 19.51, "magnetic_order": "none", "dimensions_of_bonding": 3, "is_polar": true, "nearest_neighbours_Å": {"Ni–Ge": 2.35, "La–Ge": 3.19, "Sr–Ge": 3.22}, "neighbours": {"Sr": "10 Ge at 3.22 to 3.37 Å and 4 Ni at 3.30 Å", "La": "10 Ge at 3.19 to 3.40 Å and 4 Ni at 3.26 Å", "Ni1": "5 Ge (1 at 2.35, 2 at 2.40 and 2 at 2.47 Å) and 4 La at 3.26 Å", "Ni2": "5 Ge (2 at 2.38, 1 at 2.40 and 2 at 2.45 Å) and 4 Sr at 3.30 Å", "Ge1 and Ge4": "4 Ni at 2.38 to 2.47 Å, 4 Ge at 3.03 Å, 2 La at 3.19 to 3.22 Å and 2 Sr at 3.23 to 3.26 Å", "Ge2": "1 Ni at 2.35 Å, 2 Ge at 2.57 Å, 4 La at 3.23 Å and 2 Sr at 3.37 Å", "Ge3": "1 Ni at 2.40 Å, 2 Ge at 2.57 Å, 4 Sr at 3.22 Å and 2 La at 3.40 Å"}, "shortest_distances_of_other_pairs_Å": {"Ni–Ni": 3.8}, "lowest_mixture_of_other_formulas": [{"formula": "LaNiGe2", "space_group": "Cmcm", "share_of_atoms": 0.5, "formation_energy_eV_per_atom": -0.809, "structure_is_from": "the Materials Project"}, {"formula": "SrNiGe2", "space_group": "Cmcm", "share_of_atoms": 0.5, "formation_energy_eV_per_atom": -0.547, "structure_is_from": "the Materials Project"}], "energy_above_that_mixture_meV_per_atom": 1}, "structure": {"cell": {"a": 4.209, "b": 4.35, "c": 17.049}, "sites": [["Sr", "2a", 0, 0, 0], ["La", "2b", 0.5, 0, 0.2172], ["Ni", "2a", 0, 0, 0.7883], ["Ni", "2b", 0.5, 0, 0.4233], ["Ge", "2a", 0, 0, 0.3576], ["Ge", "2a", 0, 0, 0.6507], ["Ge", "2b", 0.5, 0, 0.5641], ["Ge", "2b", 0.5, 0, 0.8566]], "relaxed_in": "r²SCAN", "before_relaxation": {"source": "a calculated one from the Open Quantum Materials Database", "space_group": "Amm2", "cell": {"a": 4.236, "b": 4.359, "c": 17.198}, "sites": [["Sr", "2a", 0, 0, 0], ["La", "2b", 0.5, 0, 0.2169], ["Ni", "2a", 0, 0, 0.7876], ["Ni", "2b", 0.5, 0, 0.4244], ["Ge", "2a", 0, 0, 0.3574], ["Ge", "2a", 0, 0, 0.6511], ["Ge", "2b", 0.5, 0, 0.5643], ["Ge", "2b", 0.5, 0, 0.856]]}}, "notes_on_the_results": {"notes": ["The formation energy is relative to fcc Sr (ferromagnetic in r²SCAN, unlike the real metal; the moments lower that metal by about 8 meV per Sr atom), double hcp La, ferromagnetic fcc Ni and diamond Ge.", "The relaxed crystal is itself among the listed phases, one from OQMD.", "No lower state came from starting with parallel or opposed spins."]}, "run_times": {"relaxation_and_ground_state": ["The learned potential PET-OMat, first guess at the structure, which DFT may not use (8 atoms): 9 s on 4 vCPUs (AMD EPYC).", "r²SCAN single point, 9 runs (8 atoms): from 15 s (196 k-points, light settings) to 37 s (196 k-points, spin-polarised, light settings) on 4 vCPUs (AMD EPYC), summing to 3.8 min.", "r²SCAN single point, 4 runs (16 atoms, spin-polarised, light settings): from 13 s to 24 s (both of those: 98 k-points) on 16 vCPUs (AMD EPYC), summing to 69 s.", "r²SCAN relaxation (8 atoms, 280 k-points, 6 steps): 14 s on 16 vCPUs (AMD EPYC).", "r²SCAN single point with band energies (8 atoms, 270 k-points, bands at 254 k-points): 14 s on 16 vCPUs (AMD EPYC).", "Together these used 42 vCPU-minutes."]}}